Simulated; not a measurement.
{"formula": "Na2TlCeBr6", "space_group": "R3", "property": "Bader charges", "method": {"name": "r²SCAN+U (U = 1 eV on Ce), with Bader's analysis of the density", "program": "our DFT code", "known_error": "In our tests on over 100 crystals, our DFT code's and VASP's mean charges of an element differed by 0.01 e in the median, and by about 0.3 e at most, in perchlorates, where our DFT code's match a calculation with all the electrons."}, "notes": ["A Bader charge is not an oxidation state: in a salt it's usually smaller, and in an alloy it also counts how the atoms share the space.", "Our own script averages the atoms' charges, and gives any maximum of the density on a bond between two like atoms of a non-metal or metalloid to those atoms.", "The values leave out spin–orbit coupling.", "The remaining notes are on the crystal's structure and ground state.", "In our tests on UO₂, CeO₂ and CeF₃, the gap in r²SCAN+U was about 1 to 3 eV too narrow (against the measured gaps in Chen and Kaltsoyannis, J. Phys. Chem. C 126, 11426, 2022; Lukens et al., Chemical Science, 2023; and Itoh et al., Journal of Luminescence, 2009).", "r²SCAN+U can choose the wrong magnetic order, or give one to a crystal that really has none."], "caution": "The crystal's structure or ground state is in some doubt; see the notes after the results.", "values": {"mean_charges_e": {"Na": 0.88, "Tl": 0.72, "Ce": 2.0, "Br": -0.75}, "mean_basin_volumes_Å3": {"Na": 10.0, "Tl": 33.8, "Ce": 21.5, "Br": 43.9}}, "structure": {"cell": {"a": 7.614, "c": 20.669}, "sites": [["Na", "3a", 0, 0, 0], ["Na", "3a", 0, 0, 0.4874], ["Tl", "3a", 0, 0, 0.1991], ["Ce", "3a", 0, 0, 0.6818], ["Br", "9b", 0.0109, 0.3412, 0.7513], ["Br", "9b", 0.0177, 0.6123, 0.2558]], "relaxed_in": "r²SCAN+U (U = 1 eV on Ce)", "starting_structure": "a calculated one from the Alexandria database"}, "ground_state": {"method": "r²SCAN+U", "program": "our DFT code", "energy_above_hull_meV_per_atom": 33, "magnetic_order": "ferromagnetic", "kind_of_order_is_decided_in_this_method": false}, "notes_on_the_results": {"notes": ["The basins leave out 2% of the cell, where the density is under 0.001 electrons per bohr³.", "The remaining notes are on the crystal's structure and ground state.", "The magnetic order is undecided, since the lowest states are too close to rank with confidence. The spins lie 7.6 Å or more apart and hardly couple, so they would be paramagnetic at all but the lowest temperatures."]}, "run_times": {"this_property": ["Our DFT code, r²SCAN+U single point with Bader charges (10 atoms, 128 k-points, spin-polarised): 48 s on 16 vCPUs (Intel Xeon)."]}}